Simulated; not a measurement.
{"formula": "MnGeO3", "space_group": "R-3", "property": "refractive index and optical absorption", "method": {"name": "r²SCAN+U by independent particles, moved to HSE06's gap, without excitons, local fields, phonons or spin–orbit coupling", "program": "dft", "known_error": "We have no test on magnets, and in our tests on 54 other crystals with direct gaps over 1.2 eV, it missed the refractive index measured below the gap by 3% on average."}, "notes": ["In a magnet one shift for all transitions is crude, and those within an ion's own shell, which colour many such crystals, are missing.", "The onsets share the error of HSE06's gap. In our tests on eight chalcogenides of divalent manganese, HSE06 missed the measured gap by 0.3 eV on average, and was about 1 eV too narrow in the one oxide.", "Coordinates of k are in the reciprocal axes of the conventional cell.", "The remaining notes are on the crystal's structure and ground state.", "The measured crystal that matches it was made under high pressure, and may be only metastable at normal pressure.", "In our tests on oxides of divalent Mn or Ni, the gap in r²SCAN with a U was mostly too narrow, by up to 1.8 eV.", "r²SCAN+U can choose the wrong magnetic order, or give one to a crystal that really has none."], "structure": {"cell": {"a": 5.021, "c": 14.395}, "sites": [["Mn", "6c", 0, 0, 0.1363], ["Ge", "6c", 0, 0, 0.3427], ["O", "18f", 0.0128, 0.3824, 0.9261]], "relaxed_in": "r²SCAN+U (U = 1.7 eV on Mn)", "starting_structure": "a measured one from the Crystallography Open Database"}, "values": {"refractive_index_at_long_wavelengths": 1.93, "electronic_permittivity": 3.73, "refractive_index_at_589_nm": 1.97, "refractive_index_at_589_nm_by_polarisation": {"across c": 1.97, "along c": 1.95}, "birefringence_at_long_wavelengths": 0.02, "birefringence_at_589_nm": 0.02, "abbe_number": 40, "onset_of_direct_absorption_at_1_per_μm_eV": 4.23, "onset_above_band_gap_eV": 0.67, "onset_of_direct_absorption_at_10_per_μm_eV": 5.58, "direct_absorption_at_589_nm_per_μm": 0, "efficiency_of_an_ideal_solar_cell_0.5_μm_thick_by_direct_absorption_percent": 0.2}, "measured": ["Measured on MnGeO3 (orthopyroxene (enstatite type), Pbca): refractive index 1.834 (single crystal, at 589 nm, greatest principal value).", "Measured on MnGeO3 (orthopyroxene (enstatite type), Pbca): refractive index 1.833 (single crystal, at 589 nm, middle principal value).", "Measured on MnGeO3 (orthopyroxene (enstatite type), Pbca): refractive index 1.826 (single crystal, at 589 nm, least principal value)."], "ground_state": {"method": "r²SCAN+U", "program": "dft", "energy_above_hull_meV_per_atom": 0, "magnetic_order": "antiferromagnetic"}, "notes_on_the_results": {"notes": ["Every transition is moved up by 0.98 eV, which makes the least direct gap 3.66 eV, as in HSE06. The band gap in HSE06 is 3.56 eV, and without phonons nothing is absorbed between the two.", "The transition across r²SCAN+U's least direct gap, at a point near k = (0, 0, 0.14), is weak: its Kane energy 2|p|²/m is 0.17 eV, as a mean over polarisations (0.26 across c and 0.00 along c). The first transition at that point whose mean Kane energy is 1 eV or more lies 1.29 eV higher.", "Direct absorption that is under 1 per μm, but can still matter in a thick piece, begins at the least direct gap of 3.66 eV.", "Some polarisation reaches 1 per μm at 4.08 eV, and at 4.52 eV all of them do, a spread of 0.44 eV. By axis, it is first reached at 4.08 eV across c and 4.52 eV along c.", "Up to 11 eV, the mean ε₂, smoothed, has peaks of 1.8 at 6.0 eV and 4.0 at 9.9 eV."]}, "run_times": {"this_property": ["HSE06 single point with band energies (10 atoms, 4×4×4 k-mesh, bands at 3 k-points, spin-polarised): 51 s on 16 vCPUs (AMD EPYC).", "r²SCAN+U single point with independent-particle optics, 2 runs (10 atoms, 432 k-points, spin-polarised): 24 s (1 k-point for the optics, 25 empty bands) and 77 s (36 empty bands) on 16 vCPUs.", "Together these used 41 vCPU-minutes."]}}